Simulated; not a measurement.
{"formula": "Nb4WMo3", "space_group": "P4/mmm", "property": "surface energy and work function", "of": {"face": "(0 0 1)", "terminations": ["Mo, with Nb at 1.61 Å, Mo at 3.22 Å, Nb at 4.83 Å and Mo at 6.44 Å beneath it as cut", "Nb, with W at 1.62 Å beneath it as cut"]}, "method": {"name": "r²SCAN on a slab", "program": "dft", "known_error": "In our r²SCAN tests, work functions were 0.2 eV too low on average and up to 0.7 (37 faces of 16 crystals), and five elements' mean surface energies within 21% of measurement; compounds' are untested."}, "notes": ["The surface stress is rough: in our test on one face of a metal, it went from 0.8 to 1.9 N/m with the mesh and the thickness.", "The cut breaks 38.6 Nb–Mo (2.79 Å), 9.6 Nb–Nb (3.22 Å) and 9.6 W–Mo (3.23 Å) bonds per nm², for the two new faces together.", "The slab's two sides differ, so its energy and stress are their means, and any pair of numbers is in the order of the terminations.", "The slab is bare and stoichiometric. A learned potential (PET-OMat) chose its cut and starting positions, from which r²SCAN relaxed it, with its middle held. A reconstruction may have been missed, and no other thickness was tried.", "The values leave out spin–orbit coupling."], "values": {"mean_surface_energy_J_per_m2": 3.41, "work_function_eV": [3.79, 3.88], "mean_tensile_surface_stress_averaged_over_directions_N_per_m": 1.9, "outer_atoms_move_out_from_slab_middle_A": [{"Mo": -0.17}, {"Nb": -0.12}]}, "structure": {"cell": {"a": 3.22, "c": 12.898}, "sites": [["Nb", "2g", 0, 0, 0.1258], ["Nb", "2g", 0, 0, 0.3753], ["W", "1c", 0.5, 0.5, 0], ["Mo", "1d", 0.5, 0.5, 0.5], ["Mo", "2h", 0.5, 0.5, 0.2502]], "relaxed_in": "r²SCAN", "starting_structure": "a calculated one from the Alexandria database", "slab": {"atoms": 8, "thickness_A": 12.9, "surface_cell": {"a": 3.22, "b": 3.22, "gamma": 90.0}}}, "ground_state": {"method": "r²SCAN", "program": "dft", "energy_above_hull_meV_per_atom": 9, "magnetic_order": "none"}, "notes_on_the_results": {"notes": ["Another cut of this face gives 3.4 J/m², as the mean of its two sides."]}, "run_times": {"this_property": ["The learned potential PET-OMat, first guess at the structure, which DFT may not use (8 atoms): 7 s on 4 vCPUs (AMD EPYC).", "The learned potential PET-OMat, screening and relaxations of candidate slabs, 4 runs (at most 112 atoms): from 29 s (1 face) to 4.9 min (15 faces) on 16 vCPUs, summing to 6.5 min.", "r²SCAN relaxation in a fixed cell, 4 runs (cell with vacuum): from 47 s (40 atoms, 24 k-points, 4 steps) to 4.2 min (32 atoms, 36 k-points, 10 steps) on 16 vCPUs (Intel Xeon), summing to 7.3 min.", "r²SCAN relaxation in a fixed cell, 2 runs (8 atoms, 144 k-points, cell with vacuum, 4 steps): 36 to 40 s each on 4 vCPUs (Intel Xeon).", "r²SCAN single point, 4 runs (cell with vacuum): from 26 s to 2.5 min (both of those: 32 atoms, 85 k-points) on 16 vCPUs (Intel Xeon), summing to 5.1 min.", "r²SCAN single point, 5 runs (8 atoms): from 29 s (289 k-points, cell with vacuum) to 86 s (1,740 k-points) on 4 vCPUs (Intel Xeon), summing to 4.3 min.", "Together these used 5.4 vCPU-hours.", "These runs were for 6 cuts of its faces together."]}}